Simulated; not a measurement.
{"formula": "TlCuFeF6", "space_group": "C2", "property": "band gap", "method": {"name": "HSE06, without phonons or spin–orbit coupling, but for the values that name the coupling", "program": "dft", "known_error": "In our tests on 44 magnetic insulators of 3d metals, HSE06 missed the measured gap, mostly an edge of absorption, by 0.7 eV on average, and was usually too wide."}, "notes": ["The least direct gap is taken within one spin.", "HSE06's band edges were sought on its k-mesh, at points where the ground state's bands lie at or near their edges, and where its own levels pointed to a narrower gap. So a place that symmetry doesn't fix is usually taken from those bands, and is only rough.", "Excitations within a partly filled d shell can absorb light far below this gap.", "That is with the moments along c, and is only an estimate, since a magnet's band edges may be other states in the two methods.", "Coordinates of k are in the reciprocal axes of the conventional cell.", "The remaining notes are on the crystal's structure and ground state.", "r²SCAN+U can choose the wrong magnetic order, or give one to a crystal that really has none."], "caution": "The crystal's structure or ground state is in some doubt; see the notes after the results.", "structure": {"cell": {"a": 5.505, "b": 8.991, "c": 5.991, "beta": 92.11}, "sites": [["Tl", "2a", 0, 0, 0], ["Cu", "2b", 0, 0.326, 0.5], ["Fe", "2b", 0, 0.6642, 0.5], ["F", "4c", 0.1191, 0.4898, 0.6778], ["F", "4c", 0.1586, 0.7948, 0.7051], ["F", "4c", 0.1935, 0.1794, 0.6597]], "relaxed_in": "r²SCAN+U (U = 2.5 eV on Fe)", "starting_structure": "a calculated one from the Alexandria database"}, "values": {"band_gap_eV": 3.82, "gap_type": "between opposite spins", "valence_top_at": "near k = (0.5, 0, −0.33)", "conduction_bottom_at": "zone-boundary point k = (0.5, 0.5, −0.5)", "least_direct_gap_eV": 3.93, "least_direct_gap_at": "near k = (0.25, 0.75, 0.17)", "band_gap_with_spin_orbit_eV": 3.81, "sizes_of_the_largest_moments_within_atomic_spheres_μB": {"Fe": 4.07, "Cu": 0.82, "F": 0.12}}, "ground_state": {"method": "r²SCAN+U", "program": "dft", "energy_above_hull_meV_per_atom": 38, "band_gap_eV": 1.49, "band_gap_with_spin_orbit_eV": 1.47, "magnetic_order": "ferrimagnetic", "kind_of_order_is_decided_in_this_method": false}, "notes_on_the_results": {"notes": ["The valence top is in the majority spin, and the conduction bottom in the other.", "The gap with spin–orbit coupling is HSE06's, less the 0.01 eV that the coupling takes from the gap in r²SCAN+U on this structure.", "The remaining notes are on the crystal's structure and ground state.", "The magnetic order is undecided, since the lowest states are too close to rank with confidence."]}, "run_times": {"this_property": ["HSE06 single point with band energies (9 atoms, 48 k-points, bands at 6 k-points, spin-polarised): 49 s on 16 vCPUs (Intel Xeon)."]}}